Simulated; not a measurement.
{"formula": "Zn2MnTe3", "space_group": "Cc", "property": "relaxed structure and formation energy", "method": {"name": "r²SCAN+rVV10", "program": "dft", "known_error": "On compounds with a large volume per atom in our tests, it missed measured formation enthalpies by 0.06 eV per atom and volumes by 1.7% on average. Its competing phases and elements may have used any of our builds. Put on one zero, their energies agreed within 0.13 meV per atom in nine of ten, but about one magnetic run in fifty ended in another state."}, "notes": ["A learned potential took the relaxation's first steps, and DFT finished it. No distortion of lower symmetry was looked for, except any that an order of spins or orbitals brings, so the crystal may be unstable against one.", "The values with spin–orbit coupling rest on a further run, with no atom moved and the spins started along c. All the others leave it out.", "The hull is built from a list of measured and predicted phases of these elements, in the same method. Most of those were relaxed by a learned potential and then loosely by DFT, which in a few left the potential's cell as it was.", "In our tests the cohesive energies of 22 transition metals missed by 0.4 eV per atom on average, and a compound carries its elements' errors in proportion.", "A label such as Zn1 counts that element's sites, in the structure's order.", "The formation energy is relative to hcp Zn, antiferromagnetic δ-Mn (lower in r²SCAN+rVV10 than its usual form) and trigonal Te.", "Its gap is called direct or indirect in the zone of the magnetic cell, which is twice as large as the crystal's primitive cell and folds its bands.", "Without a U, the gap in r²SCAN+rVV10 of a compound with moments on an open d shell can be several times too narrow.", "With spin–orbit coupling a gap in r²SCAN+rVV10 is usually too narrow, so it needn't be nearer the real one than the gap without.", "r²SCAN+rVV10 can choose the wrong magnetic order, or give one to a crystal that really has none."], "caution": "Some of these results are doubtful; see the notes after them.", "structure": {"cell": {"a": 7.538, "b": 13.063, "c": 7.5, "beta": 109.34}, "sites": [["Zn", "4a", 0, 0.0835, 0], ["Zn", "4a", 0.0001, 0.2474, 0.5004], ["Mn", "4a", 0.0005, 0.4164, 0.9994], ["Te", "4a", 0.1189, 0.0822, 0.3727], ["Te", "4a", 0.1285, 0.2463, 0.8737], ["Te", "4a", 0.1296, 0.4122, 0.3808]], "relaxed_in": "r²SCAN+rVV10", "before_relaxation": {"source": "a calculated one from the Alexandria database", "space_group": "Cc", "cell": {"a": 7.624, "b": 13.222, "c": 7.623, "beta": 109.41}, "sites": [["Zn", "4a", 0, 0.0831, 0], ["Zn", "4a", 0.0006, 0.2486, 0.5003], ["Mn", "4a", 0.0003, 0.4155, 0.9996], ["Te", "4a", 0.1214, 0.0829, 0.3732], ["Te", "4a", 0.1272, 0.2472, 0.8738], ["Te", "4a", 0.1278, 0.4141, 0.379]]}}, "values": {"formation_energy_eV_per_atom": -0.528, "energy_above_hull_meV_per_atom": 17, "cohesive_energy_eV_per_atom": 2.92, "band_gap_eV": 1.93, "gap_is_direct": false, "least_direct_gap_eV": 2.1, "density_g_per_cm3": 5.42, "volume_Å3_per_atom": 29.04, "magnetic_order": "antiferromagnetic", "kind_of_order_is_decided_in_this_method": true, "net_moment_μB_per_formula_unit": 0.0, "formation_energy_with_spin_orbit_eV_per_atom": -0.519, "band_gap_with_spin_orbit_eV": 1.73, "dimensions_of_bonding": 3, "is_polar": true, "nearest_neighbours_Å": {"Zn–Te": 2.64, "Mn–Te": 2.7}, "neighbours": {"Zn1": "4 Te at 2.64 Å [ZnTe₄ tetrahedron]", "Zn2": "4 Te at 2.64 Å [ZnTe₄ tetrahedron]", "Mn": "4 Te (1 at 2.70 and 3 at 2.71 Å) [MnTe₄ tetrahedron]", "Te1": "3 Zn at 2.64 Å and 1 Mn at 2.71 Å", "Te2": "3 Zn at 2.64 Å and 1 Mn at 2.71 Å", "Te3": "2 Zn at 2.64 Å and 2 Mn at 2.70 and 2.71 Å"}, "lowest_mixture_of_other_formulas": [{"formula": "ZnTe", "space_group": "F-43m", "share_of_atoms": 0.667, "formation_energy_eV_per_atom": -0.534, "structure_is_from": "the Materials Project"}, {"formula": "MnTe", "space_group": "P4/nmm", "share_of_atoms": 0.333, "formation_energy_eV_per_atom": -0.568, "structure_is_from": "our own calculations"}], "energy_above_that_mixture_meV_per_atom": 17}, "notes_on_the_results": {"notes": ["Through its 4 Te, each Zn shares corners with 7 Zn (Zn–Te–Zn 110 to 112°) and 5 Mn. Through its 4 Te, Mn shares corners with 10 Zn and 2 Mn (Mn–Te–Mn 107°).", "The MnTe in the mixture lies 12 meV per atom below its usual form, which is in space group P6_3/mmc (COD 1537607).", "Another structure of this formula, one built by analogy with a form of Hg₂MnTe₃, in space group P3m1, lies 1 meV per atom above the crystal, which counts as a tie, and has nearly the same volume.", "The relaxed crystal is itself among the listed phases, one from Alexandria.", "Its band edges weren't searched for again with spin–orbit coupling, so its gap with that may be too wide."]}, "run_times": {"relaxation_and_ground_state": ["The learned potential PET-OMat, first guess at the structure, which DFT may not use (12 atoms): 12 s on 4 vCPUs (AMD EPYC).", "r²SCAN+rVV10 single point, 6 runs (12 atoms, spin-polarised): from 19 s (3×3×3 k-mesh, light settings) to 26 s (36 k-points, light settings) on 4 vCPUs (AMD EPYC), summing to 2.3 min.", "r²SCAN+rVV10 single point, 10 runs (spin-polarised): from 9 s (12 atoms, 3×3×3 k-mesh, light settings) to 2.1 min (24 atoms, 75 k-points) on 16 vCPUs (AMD EPYC), summing to 5.0 min.", "r²SCAN+rVV10 relaxation, 2 runs (spin-polarised, 4 steps): 17 s (12 atoms, 3×3×3 k-mesh) and 49 s (24 atoms, 18 k-points) on 16 vCPUs (AMD EPYC).", "r²SCAN+rVV10 single point with band energies, 6 runs (24 atoms, spin-polarised): from 28 s (12 k-points, bands at 12 k-points) to 4.1 min (75 k-points, bands at 95 k-points) on 16 vCPUs (AMD EPYC), summing to 12 min.", "r²SCAN+rVV10+SOC single point with band energies (24 atoms, 12 k-points, bands at 12 k-points): 9.5 min on 16 vCPUs (AMD EPYC).", "Together these used 7.6 vCPU-hours."]}}